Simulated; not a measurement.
{"formula": "Sr3Fe2NbO9", "space_group": "P-3m1", "property": "magnetic ordering temperature, exchange couplings and magnons", "method": {"name": "r²SCAN linear response, with a classical Monte Carlo", "program": "The DFT code and UppASD 6.0.2"}, "notes": ["These values belong to the calculated collinear order, which may well not be the real one, and another order would have others.", "The spins are turned slightly, with all the electrons free to relax, and the energy is mapped on E = −Σ J e·e over pairs of unit vectors, so a positive J favours parallel spins.", "The response leaves out the U with which the crystal was relaxed.", "The model leaves out anisotropy, which can hold a collinear order against a small gain.", "The Curie–Weiss temperature is much rougher than an ordering temperature, and can have the wrong sign where couplings compete.", "A coupling's neighbours are the number of such pairs that an atom of its first site has, on average.", "An element's sites are numbered as they come in the structure.", "The remaining notes are on the crystal's structure and ground state.", "r²SCAN+U can choose the wrong magnetic order, or give one to a crystal that really has none."], "caution": "Some of these results are doubtful; see the notes after them.", "structure": {"cell": {"a": 5.559, "c": 6.838}, "sites": [["Sr", "1a", 0, 0, 0], ["Sr", "2d", "1/3", "2/3", 0.3216], ["Fe", "2d", "1/3", "2/3", 0.8391], ["Nb", "1b", 0, 0, 0.5], ["O", "3e", 0.5, 0, 0], ["O", "6i", 0.1668, 0.8332, 0.667]], "relaxed_in": "r²SCAN+U (U = 2.5 eV on Fe)", "starting_structure": "a calculated one from the Alexandria database"}, "values": {"curie_temperature_K": null, "mean_field_temperature_K": null, "curie_weiss_temperature_K": 234, "model_keeps_the_order": false, "magnon_bandwidth_meV": null, "mean_spins_with_what_they_induce_μB": {"Fe": 4.46}, "chief_couplings": [{"pair": "Fe–Fe", "distance_Å": 3.89, "neighbours": 3, "J_meV": 27.0}, {"pair": "Fe–Fe", "distance_Å": 5.56, "neighbours": 6, "J_meV": -4.3}, {"pair": "Fe–Fe", "distance_Å": 7.92, "neighbours": 3, "J_meV": 5.0}, {"pair": "Fe–Fe", "distance_Å": 8.77, "neighbours": 6, "J_meV": 0.7}, {"pair": "Fe–Fe", "distance_Å": 8.81, "neighbours": 12, "J_meV": -0.5}, {"pair": "Fe–Fe", "distance_Å": 11.81, "neighbours": 6, "J_meV": -1.9}, {"pair": "Fe–Fe", "distance_Å": 11.81, "neighbours": 6, "J_meV": 0.0}]}, "ground_state": {"method": "r²SCAN+U", "program": "dft", "energy_above_hull_meV_per_atom": 13, "magnetic_order": "ferromagnetic", "kind_of_order_is_decided_in_this_method": false}, "notes_on_the_results": {"notes": ["An oxide or a halide without a gap is often a false metal, whose couplings can be far from the real crystal's.", "In this calculation it is a metal. The moments on O1 (0.19 μB) and O2 (0.11 μB) count as induced, and not as spins. Induced moments are by Hirshfeld's partitioning.", "All of one atom's couplings add up to: Fe +60.5 meV. The model fades them out between 12 and 24 Å, and each sum is of the faded ones, though the chief couplings are given whole.", "Cooled in UppASD, the model ends in a spiral with a period of about 30 Å, 0.52 meV per spin below this order. That gain is 1.7% of the cooled state's energy. In that state the Fe–Fe pairs at 7.92 Å that are parallel in this order have a mean cosine of +0.29, and the Fe–Fe pairs at 11.81 Å that are parallel in this order have a mean cosine of +0.12.", "In a classical Monte Carlo (UppASD) the cooled state orders at 72 K, against 238 K in mean field. Since that state isn't the collinear order that was calculated, neither of its temperatures is given as a value. Couplings from small turns may not hold so far from the calculated order, so they suggest only that turning some spins would lower it.", "The response is on a k-mesh of 486 points, with a smearing of 0.1 eV.", "A metal's distant couplings converge slowly. In our test on 142 metals of up to 16 atoms, by the force theorem, a k-mesh 1.5 times as fine, with the couplings faded out by 36 Å, changed the mean-field temperature by a median 1%. It changed those stiffnesses and magnon speeds that we would give as values by a median 3%, and one in ten by over 14%, and it reversed the order's stability against small turns in 9 of the metals.", "The remaining notes are on the crystal's structure and ground state.", "The magnetic order is undecided, since the lowest states are too close to rank with confidence.", "The Fe ions lie on a symmetry axis and, by a rough count from the net moment, may have their d level partly filled, and no run started from a Jahn–Teller distortion that alternates from ion to ion. So r²SCAN+U could have missed a gap that needs such a distortion, or an order of the orbitals or charges.", "The crystal comes out as a metal with its U, which suits insulators: a U favours moments, and an order of charges or orbitals that would open a gap can be missed."]}, "run_times": {"this_property": ["r²SCAN single point (15 atoms, 100 k-points, spin-polarised, light settings): 19 s on 4 vCPUs (AMD EPYC).", "r²SCAN single point with exchange couplings (15 atoms, 486 k-points, spin-polarised): 5.1 min on 8 vCPUs (Intel Xeon).", "UppASD, classical Heisenberg Monte Carlo temperature scan with the model's ground state (2 spins and 627 couplings per cell, supercells of some thousands of spins): 7.8 min on 2 vCPUs (AMD EPYC).", "Together these used 58 vCPU-minutes."]}}